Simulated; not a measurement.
{"material": "amorphous SiO₂/largely crystalline HfO₂ with an oxide layer of 50% Be and 50% Mg", "family": "dipole layers between amorphous silica and largely crystalline hafnia", "design": {"dopant": "Mg", "codopant": "Be", "share": 50}, "added_cations_1e14_per_cm2": {"Be": 3.63, "Mg": 3.63}, "method": "Learned potentials made this structure. NEP89 quenched the two films, and PET-MAD relaxed them, and then, with every mass set to 25 u, melted the middle of the stack at 5000 K, held it at 3200 K for 4.5 ps, cooled it to 1400 K in 9 ps and then to 100 K, and relaxed it. r²SCAN at 500 eV (PAW, Γ point, dipole correction) then relaxed it for up to 12 steps, towards 0.12 eV/Å. Atoms tagged 0 stayed where the potentials put them, and those tagged 2 moved as one body. The undoped stacks' and crystalline oxides' values were calculated beforehand in the DFT code, with the same PAW files. A threshold shift is the vacuum step of a blank, which is the same stack with a layer of HfO₂, less this stack's.", "check_against_measurements": "This method missed its check: for six elements, differences between mean shifts were 0.32 V off, where 0.25 was allowed and predicting no change gives 0.44. That supports a large change's direction, and not its size. The other quantities are unchecked. No measured shift was compared for Be.", "limits": "There is no silicon channel, gate metal or fixed charge, and the layer was put at the interface by hand. The potentials have no explicit long-range electrostatics. PET-MAD's energies favour large dipoles more than r²SCAN's do, so it probably exaggerates differences between layers. The slab's free faces can set its gap. The melt's height is fixed by an assumed volume for each oxide, which the added thickness mostly repeats.", "note": "This is one small glass. Its step scatters from glass to glass by 0.6 to 1.2 V, depending on the layer, so only the mean of many is a prediction. A state's shares are as the DFT code divides it among the atoms, and another division would give other shares.", "zero_of_the_shifts": "The blank only adds HfO₂ to HfO₂, which should shift nothing, yet its vacuum step lies 0.26 ± 0.05 V from that of the stack with no layer, for an unknown cause. So the zero of these shifts is unsure by about that much, and those from the blank were mostly more negative than the measured ones. This layer's mean shift is negative from the blank and positive from the stack with no layer, so the calculation doesn't show which way it moves a threshold.", "threshold_shift_of_all_cells_V": {"mean": -0.134, "standard_error": 0.073, "cells": 125, "mean_from_the_stack_with_no_layer": 0.137}, "r2SCAN": {"vacuum_step_hafnia_less_silica_eV": -1.819, "slab_gap_eV": 4.153, "highest_filled_state_shares": {"O": 0.94, "Si": 0.03, "Hf": 0.0, "Be": 0.02, "Mg": 0.01}, "lowest_empty_state_shares": {"O": 0.4, "Si": 0.0, "Hf": 0.6, "Be": 0.0, "Mg": 0.0}, "threshold_shift_V": -0.105, "largest_force_left_eV_per_angstrom": 0.066, "dopants": {"Be": {"effective_coordination_number": 3.19, "oxygen_bond_angstrom": 1.574, "share_of_its_oxygens_on_Si": 0.36, "share_of_its_oxygens_on_Hf": 0.73}, "Mg": {"effective_coordination_number": 4.31, "oxygen_bond_angstrom": 2.018, "share_of_its_oxygens_on_Si": 0.35, "share_of_its_oxygens_on_Hf": 0.76}}, "Si_O_Si_bridges": 42, "oxygens_on_one_Si": 12, "O_O_bonds": 0}, "structure_from_the_learned_potentials": {"cell_angstrom": [10.5, 10.5, 28.0], "elements": "O O O O O Si O Si O O O O Si O Si O Si O Si O O O O Si O Si Si Si O Si O O O Si O Si Si O Si Si O O Si O O Si O Si O O O O O O O Si Si O O O O Si O O O O O O Si O O Si O O O O Hf O Hf Hf Hf Hf O O O O O O O Hf O O O O O O Hf O Hf Hf O O O O O O Hf O O O O Hf O Hf O O O Hf O Hf O O O O Hf O O O O O Hf Hf Hf O O Hf Hf O O Hf O Hf Hf Hf Be O O O O O Mg Be O Mg Be O O Be Mg Mg", "tags": "1110100010101001100111111110100100011111110100100011001110100000010000101121112222212122212111212212111121221121212122222211221222121111121121121111111111111111", "positions_angstrom": [[7.109, 1.322, 9.579], [2.492, 7.511, 9.927], [0.29, 0.252, 17.026], [7.817, 4.798, 8.13], [10.464, 4.015, 12.434], [1.522, 1.25, 6.38], [5.402, 3.393, 7.874], [4.64, 0.647, 6.511], [5.057, 0.745, 10.909], [2.52, 8.545, 5.56], [4.092, 4.397, 9.957], [1.077, 5.396, 6.86], [5.768, 0.396, 9.527], [9.558, 6.74, 8.092], [8.636, 4.002, 6.974], [9.584, 0.883, 9.355], [3.599, 8.251, 10.877], [3.071, 0.876, 6.266], [10.462, 2.067, 8.733], [5.043, 7.534, 10.662], [3.464, 8.343, 12.479], [7.543, 6.901, 9.751], [4.782, 2.975, 15.564], [1.268, 4.823, 13.019], [8.702, 2.586, 11.192], [9.784, 7.004, 13.887], [6.574, 8.031, 10.407], [1.106, 8.886, 6.277], [9.37, 5.062, 10.269], [4.436, 5.568, 5.878], [0.708, 10.421, 5.817], [0.474, 2.991, 9.984], [4.964, 9.688, 5.877], [10.241, 6.297, 6.672], [1.336, 2.779, 5.774], [8.355, 9.21, 12.551], [3.852, 4.358, 11.581], [8.571, 10.446, 11.534], [6.341, 2.777, 15.427], [8.432, 1.15, 10.459], [2.348, 5.035, 11.851], [7.785, 5.608, 16.67], [2.011, 4.146, 6.406], [9.518, 8.053, 12.679], [1.316, 8.785, 7.904], [4.153, 4.334, 8.358], [4.907, 9.474, 15.193], [5.995, 3.208, 6.349], [0.04, 7.7, 5.894], [4.352, 5.691, 7.499], [1.804, 3.886, 14.208], [9.84, 7.829, 15.324], [7.597, 3.036, 6.243], [9.241, 5.176, 6.005], [3.314, 9.689, 10.007], [9.874, 3.686, 10.966], [7.342, 5.533, 15.056], [9.753, 3.099, 7.715], [7.062, 8.409, 11.952], [5.626, 4.54, 5.484], [3.855, 8.33, 7.798], [4.02, 8.399, 6.169], [4.667, 7.1, 5.433], [5.421, 1.825, 5.745], [1.115, 1.322, 7.925], [6.411, 9.365, 9.504], [2.792, 3.655, 7.76], [5.012, 0.698, 8.095], [2.661, 8.774, 8.821], [3.067, 4.83, 5.364], [4.156, 0.662, 13.501], [8.626, 5.834, 9.06], [8.583, 5.95, 14.107], [7.319, 2.764, 16.796], [2.206, 2.092, 22.634], [7.005, 4.026, 14.613], [4.999, 7.69, 16.265], [5.791, 5.654, 18.976], [7.456, 8.49, 22.207], [2.204, 5.903, 21.112], [0.456, 8.491, 22.21], [0.456, 3.239, 22.209], [7.456, 7.017, 20.819], [8.77, 8.368, 18.393], [0.455, 9.741, 20.625], [1.098, 10.089, 13.525], [0.456, 1.768, 20.82], [5.707, 7.345, 22.633], [0.456, 4.491, 20.627], [2.936, 9.468, 14.126], [9.204, 9.784, 22.581], [5.828, 8.701, 17.848], [2.166, 5.655, 18.99], [9.09, 0.527, 18.975], [9.205, 2.092, 22.633], [6.574, 1.283, 14.707], [3.956, 8.49, 22.21], [7.455, 1.767, 20.819], [4.065, 9.84, 18.549], [5.705, 5.903, 21.111], [3.384, 8.315, 17.545], [2.438, 3.226, 18.268], [5.478, 3.225, 18.472], [7.916, 0.074, 16.64], [2.205, 7.343, 22.636], [9.274, 5.68, 18.925], [5.704, 0.654, 21.109], [9.205, 7.343, 22.635], [5.8, 0.564, 19.003], [0.702, 7.889, 17.836], [3.953, 4.489, 20.628], [9.513, 6.903, 17.351], [7.455, 9.74, 20.624], [2.068, 7.085, 16.609], [3.954, 9.74, 20.626], [4.06, 0.996, 17.381], [2.203, 9.785, 22.584], [2.205, 0.654, 21.11], [0.456, 7.018, 20.82], [9.206, 0.655, 21.108], [5.705, 2.094, 22.634], [5.705, 4.535, 22.586], [4.881, 5.219, 12.415], [9.107, 3.252, 18.597], [7.455, 3.239, 22.21], [3.956, 1.767, 20.82], [0.565, 5.567, 16.81], [3.955, 7.016, 20.823], [7.453, 4.49, 20.626], [2.202, 4.534, 22.586], [9.176, 1.683, 17.257], [9.206, 5.904, 21.111], [7.461, 9.778, 18.425], [2.117, 1.398, 15.283], [6.124, 6.62, 14.897], [2.037, 1.491, 17.249], [3.966, 4.698, 18.485], [9.205, 4.533, 22.583], [2.182, 0.18, 18.922], [10.472, 9.91, 15.089], [5.706, 9.785, 22.583], [0.554, 4.304, 18.426], [7.321, 4.3, 18.431], [3.956, 3.239, 22.211], [7.962, 0.522, 15.014], [0.693, 6.244, 13.624], [9.446, 1.356, 15.094], [1.704, 8.944, 15.667], [8.354, 9.791, 14.075], [0.388, 2.832, 16.884], [3.396, 2.599, 14.233], [5.303, 0.324, 14.514], [3.437, 7.418, 14.888], [0.513, 2.584, 14.857], [5.183, 1.77, 18.15], [3.805, 2.833, 12.202], [3.903, 5.939, 16.896], [4.36, 1.386, 12.046], [4.651, 6.797, 13.358], [0.283, 9.595, 18.669]]}, "structure_after_r2SCAN": {"cell_angstrom": [10.5, 10.5, 28.0], "elements": "O O O O O Si O Si O O O O Si O Si O Si O Si O O O O Si O Si Si Si O Si O O O Si O Si Si O Si Si O O Si O O Si O Si O O O O O O O Si Si O O O O Si O O O O O O Si O O Si O O O O Hf O Hf Hf Hf Hf O O O O O O O Hf O O O O O O Hf O Hf Hf O O O O O O Hf O O O O Hf O Hf O O O Hf O Hf O O O O Hf O O O O O Hf Hf Hf O O Hf Hf O O Hf O Hf Hf Hf Be O O O O O Mg Be O Mg Be O O Be Mg Mg", "tags": "1110100010101001100111111110100100011111110100100011001110100000010000101121112222212122212111212212111121221121212122222211221222121111121121121111111111111111", "positions_angstrom": [[7.101, 1.37, 9.494], [2.497, 7.517, 9.917], [0.265, 0.377, 16.808], [7.817, 4.798, 8.13], [10.48, 3.98, 12.434], [1.522, 1.25, 6.38], [5.402, 3.393, 7.874], [4.64, 0.647, 6.511], [5.101, 0.748, 10.882], [2.52, 8.545, 5.56], [4.144, 4.443, 9.937], [1.077, 5.396, 6.86], [5.792, 0.405, 9.493], [9.558, 6.74, 8.092], [8.636, 4.002, 6.974], [9.572, 0.891, 9.335], [3.618, 8.269, 10.832], [3.071, 0.876, 6.266], [10.462, 2.067, 8.733], [5.048, 7.532, 10.604], [3.501, 8.384, 12.421], [7.549, 6.901, 9.743], [4.807, 3.096, 15.374], [1.283, 4.888, 12.91], [8.675, 2.626, 11.151], [9.801, 7.099, 13.677], [6.574, 8.039, 10.36], [1.106, 8.886, 6.277], [9.392, 5.086, 10.276], [4.436, 5.568, 5.878], [0.708, 10.421, 5.817], [0.475, 2.985, 9.986], [4.964, 9.688, 5.877], [10.241, 6.297, 6.672], [1.336, 2.779, 5.774], [8.325, 9.257, 12.451], [3.822, 4.384, 11.525], [8.494, 10.508, 11.468], [6.36, 2.888, 15.182], [8.401, 1.204, 10.4], [2.305, 5.051, 11.692], [7.798, 5.706, 16.42], [2.011, 4.146, 6.406], [9.539, 8.153, 12.479], [1.316, 8.785, 7.904], [4.153, 4.334, 8.358], [4.939, 9.556, 15.078], [5.995, 3.208, 6.349], [0.04, 7.7, 5.894], [4.352, 5.691, 7.499], [1.866, 4.025, 14.124], [9.885, 7.917, 15.108], [7.597, 3.036, 6.243], [9.241, 5.176, 6.005], [3.324, 9.707, 9.98], [9.872, 3.694, 10.949], [7.342, 5.636, 14.814], [9.753, 3.099, 7.715], [7.033, 8.43, 11.907], [5.626, 4.54, 5.484], [3.855, 8.33, 7.798], [4.02, 8.399, 6.169], [4.667, 7.1, 5.433], [5.421, 1.825, 5.745], [1.115, 1.322, 7.925], [6.436, 9.377, 9.463], [2.792, 3.655, 7.76], [5.012, 0.698, 8.095], [2.661, 8.774, 8.821], [3.067, 4.83, 5.364], [4.163, 0.736, 13.403], [8.626, 5.834, 9.06], [8.584, 6.063, 13.869], [7.334, 2.905, 16.547], [2.209, 2.241, 22.375], [7.012, 4.133, 14.351], [5.017, 7.763, 16.136], [5.795, 5.787, 18.706], [7.458, 8.639, 21.948], [2.207, 6.053, 20.853], [0.458, 8.64, 21.951], [0.458, 3.389, 21.95], [7.459, 7.166, 20.56], [8.733, 8.495, 18.103], [0.458, 9.891, 20.366], [1.122, 10.106, 13.324], [0.459, 1.918, 20.561], [5.709, 7.494, 22.374], [0.459, 4.64, 20.368], [2.952, 9.56, 14.012], [9.206, 9.933, 22.322], [5.829, 8.823, 17.675], [2.172, 5.799, 18.716], [9.093, 0.665, 18.739], [9.207, 2.241, 22.374], [6.587, 1.385, 14.49], [3.959, 8.639, 21.952], [7.457, 1.916, 20.56], [4.065, 9.976, 18.302], [5.707, 6.052, 20.852], [3.407, 8.377, 17.411], [2.422, 3.342, 18.034], [5.485, 3.338, 18.223], [7.884, 0.233, 16.433], [2.208, 7.492, 22.377], [9.266, 5.81, 18.68], [5.707, 0.803, 20.85], [9.208, 7.492, 22.376], [5.787, 0.72, 18.742], [0.672, 7.994, 17.647], [3.956, 4.639, 20.369], [9.509, 7.025, 17.107], [7.458, 9.89, 20.365], [2.08, 7.181, 16.466], [3.956, 9.889, 20.367], [4.038, 1.12, 17.11], [2.206, 9.934, 22.325], [2.207, 0.804, 20.851], [0.458, 7.167, 20.561], [9.208, 0.804, 20.849], [5.708, 2.243, 22.375], [5.707, 4.684, 22.327], [4.802, 5.225, 12.426], [9.107, 3.382, 18.361], [7.458, 3.388, 21.951], [3.958, 1.917, 20.562], [0.554, 5.682, 16.574], [3.958, 7.165, 20.564], [7.456, 4.64, 20.367], [2.205, 4.684, 22.328], [9.165, 1.817, 17.022], [9.208, 6.053, 20.852], [7.452, 9.915, 18.198], [2.056, 1.472, 15.038], [6.13, 6.727, 14.708], [2.011, 1.605, 17.004], [3.968, 4.785, 18.24], [9.207, 4.682, 22.324], [2.179, 0.311, 18.673], [10.5, 10.016, 14.886], [5.708, 9.934, 22.324], [0.545, 4.428, 18.174], [7.327, 4.431, 18.181], [3.958, 3.388, 21.952], [7.973, 0.62, 14.824], [0.696, 6.329, 13.412], [9.438, 1.455, 14.854], [1.722, 9.094, 15.556], [8.352, 9.827, 13.97], [0.378, 2.956, 16.64], [3.401, 2.681, 14.091], [5.327, 0.396, 14.384], [3.428, 7.535, 14.779], [0.477, 2.706, 14.585], [5.175, 1.895, 17.86], [3.748, 2.847, 12.08], [3.914, 6.006, 16.667], [4.357, 1.427, 11.961], [4.63, 6.851, 13.278], [0.266, 9.717, 18.425]]}, "run_times": ["melt and quench of 2 cells with the learned potential PET-MAD, 64 runs (160 atoms): 2,148 to 7,943 s each on 4 vCPUs (AMD EPYC, Intel Xeon).", "r²SCAN relaxation, 126 runs (160 atoms): 101 to 791 s each on 16 vCPUs (AMD EPYC, Intel Xeon).", "HSE06 single point, 4 runs (160 atoms): 426 to 880 s each on 16 vCPUs (AMD EPYC, Intel Xeon)."]}